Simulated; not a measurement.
{"film": "organosilicate glass (SiCOH) with two methyl groups to three Si", "guest": "Zn", "charge": "0", "method": "Plane-wave PAW DFT in our DFT code, at Γ, in fixed periodic cells with one added atom of the guest. Many starts were proposed by a learned potential, and r²SCAN found every structure here, with a cutoff of 330 eV, coarse grids and a held total spin. Energies are single points at those structures, with a free spin and the program's search for lower electronic states, in r²SCAN, r²SCAN+rVV10 and PBEsol at 570 eV, and in HSE06 and DD-PBE0 at 510 eV. (The cutoffs are smooth, and the program's warnings quote their upper ends, 10% higher.) Another method may prefer another site, spin or path than r²SCAN's. DD-PBE0 is PBE0 with 1/ε∞ of exact exchange, here 0.48. A full shell with a wide gap was tested for a magnetic state only in r²SCAN. There is no spin–orbit coupling, and no thermal or zero-point term. A cell's highest filled and lowest empty Kohn–Sham levels are given where they lie at the guest, shifted for its images, which can put them outside the gap.", "cells": "The film is modelled by 5 periodic cells, with no surface, which were chosen from 12 for a low energy and a wide gap. Each was built from chosen groups, with no dangling bond, by Wooten, Winer and Weaire's bond switching on our own rough springs, at a chosen 1.45 g/cm³, so its chemistry is assumed, and a deposited film has more defects. The learned potential PET-MAD-S 1.6 then relaxed each, with or without a brief anneal, and kept whichever of 50 or more local disturbances lowered it, and r²SCAN+rVV10 relaxed it to zero stress. This record uses 4 of them.", "check_against_measurements": "This film and charge haven't been checked. In the method's main check, which it missed, singly charged ions' barriers in SiO₂ and As₂Se₃ were about a quarter too low. Six looser comparisons were from 56% too low to 31% too high, and four disputed or doubtful measurements were missed by factors of 2 to 9.", "known_errors": "Cells' barriers scatter by a median 21% of their mean. A missed chain leaves a barrier too high, and a missed site too low. Searched twice as hard from another seed, 11 barriers under 2.8 eV moved by a mean of 7% (37% at worst). Higher ones are usually too high: 11 moved by a mean of 12% (39% at worst), mostly downwards. The RPA, at r²SCAN's structures, differed from 113 full shells' barriers by a mean of 4%, and VASP's r²SCAN from 14 barriers by 1%. In cells four times as large, 9 barriers at charge +1 moved by a mean of 1.4%, and 3 other saddles weren't found again. Real films have rarer and deeper traps, and other defects, than a few small cells do.", "film_alone": {"atoms_in_a_cell": {"Si": 27, "C": 18, "O": 45, "H": 54}, "density_g_per_cm3": 1.6, "r²SCAN_permittivity_at_Γ_as_a_median_of_three_cells": {"static": 3.08, "optical": 2.09}, "gap_at_Γ_eV": {"r²SCAN": 6.3, "r²SCAN+rVV10": 6.16, "PBEsol": 5.66, "HSE06": 7.13, "DD-PBE0": 9.95}}, "definitions": "A cell's barrier is the highest top on the lowest chain of hops found that takes the guest from its lowest site to a site at least 10 Å away, and counts from the lowest site. The search, in r²SCAN, pulled the guest from the low sites in many directions, ran elastic bands between some of them, converged the saddles that mattered, and relaxed to both sides of each. The other methods were run only at the first site and r²SCAN's one or two highest tops, so they can miss their own highest. It's that atom's own barrier, with no field and no other defect. The charge is the whole cell's, and the barrier has no correction for its images. The film's strain energy is that of its atoms as they stand, with the guest taken away, over the untouched film. Its lasting change compares the last site with the first, each emptied and relaxed. Two of the film's atoms count as bonded up to 0.33 Å over their covalent radii's sum, unless both are Si, Ge, B or P and they share two or more N, O or C neighbours. A bond is listed as broken or made only if their distance also changes by over 0.5 Å, and a metal's contacts with metals, Si or Ge aren't listed.", "this_charge's_mean_energy_over_the_stablest_at_mid-gap_eV": {"r²SCAN": 0.0, "HSE06": 0.0}, "mean_barrier_eV": {"r²SCAN": 0.99, "r²SCAN+rVV10": 0.97, "PBEsol": 0.83, "HSE06": 1.04, "DD-PBE0": 1.06}, "methods_spread_percent_of_r²SCAN's": 23, "methods_agree_on_the_cells'_order": false, "rates": {"about": "log₁₀ of the rate a second of such a move, from each method's mean barrier, with an assumed prefactor of 10¹³ a second, no field, and the film and the charge unchanged. An error of 0.2 eV is 1.5 powers of ten at 400 °C.", "100 °C": {"r²SCAN": -0.4, "r²SCAN+rVV10": -0.1, "PBEsol": 1.8, "HSE06": -1.0, "DD-PBE0": -1.3, "r²SCAN's_slowest_and_fastest_cells": [-25.7, 8.8]}, "400 °C": {"r²SCAN": 5.6, "r²SCAN+rVV10": 5.7, "PBEsol": 6.8, "HSE06": 5.2, "DD-PBE0": 5.1, "r²SCAN's_slowest_and_fastest_cells": [-8.5, 10.7]}}, "by_cell": {"cell 1": {"search": "2 paths that a learned potential proposed, 818 pulls (49 of them drawing together atoms of the film that had lost a bond) and 15 bands met 269 sites and 32 converged saddles, in 44,528 force calls, of which the last 14,641 gained little or nothing.", "barrier_eV": {"r²SCAN": 2.87, "r²SCAN+rVV10": 2.84, "PBEsol": 2.52, "HSE06": 2.86, "DD-PBE0": 2.89}, "r²SCAN": {"lowest_site": {"film's_bonds_changed": {"broken": {"C–H": 1}}, "neighbours_Å": "H 1.51, C 1.93", "guest's_Bader_charge_e": 0.8, "cell's_moment_μB": 0, "highest_filled_level": {"over_the_film's_valence_edge_eV": 0.89, "share_on_the_guest": 0.12}, "film's_strain_energy_eV": 4.9, "atoms_within_3.6_Å_of_the_guest_xyz": "H 0.93 -1.19 -0.10; C -1.21 1.46 0.34; H -0.70 2.16 1.02; H -2.08 1.08 0.87; H 2.61 0.21 1.24; H -1.67 -0.63 2.31; O 1.86 2.11 -1.09; Si -1.75 2.36 -1.15; H -0.92 -2.22 2.05; H -3.02 -1.20 0.63; C -1.14 -1.45 2.80; H -0.20 -1.06 3.18; O 0.78 -0.58 -3.26; H 3.10 -1.14 -1.29; O -2.51 1.33 -2.16"}, "highest_top": {"distance_from_the_lowest_site_Å": 7.0, "film's_bonds_changed_since_then": {"made": {"Si–C": 1}}, "neighbours_Å": "H 1.51, C 2.11, O 2.19, O 2.31", "guest's_Bader_charge_e": 0.97, "cell's_moment_μB": 0, "film's_strain_energy_eV": 7.85, "atoms_within_3.6_Å_of_the_guest_xyz": "H -0.72 0.24 1.31; C 0.75 -1.57 -1.20; O 1.81 1.17 -0.38; H -0.30 -1.73 -1.48; O -1.55 0.43 -1.66; H 1.05 -2.29 -0.43; Si 2.06 0.04 -1.64; O 0.83 0.69 -2.60; H -2.60 -1.58 0.57; H 1.26 -1.93 -2.11; Si -0.68 1.10 -2.93; Si -3.07 -0.14 -1.36; C -2.99 -1.73 -0.44; H 1.39 0.32 3.20; Si 2.46 2.54 0.17; H -2.37 -2.48 -0.93"}, "hops": [{"top_eV": 1.02, "neighbours_at_the_top_Å": "H 1.47, C 1.90", "next_site_eV": 0.28, "neighbours_there_Å": "H 1.51, C 1.93", "guest_moves_Å": 3.4, "film's_largest_move_Å": 5.8, "lesser_sites_passed": 6}, {"top_eV": 2.62, "neighbours_at_the_top_Å": "H 1.49, O 1.95, O 2.08", "next_site_eV": 1.84, "neighbours_there_Å": "H 1.50, O 1.83, O 2.08", "guest_moves_Å": 4.5, "film's_largest_move_Å": 5.3, "lesser_sites_passed": 3}, {"top_eV": 2.45, "neighbours_at_the_top_Å": "H 1.49, O 1.77", "next_site_eV": 1.99, "neighbours_there_Å": "H 1.48, O 1.78, O 2.46", "guest_moves_Å": 4.4, "film's_largest_move_Å": 6.9, "lesser_sites_passed": 1}, {"top_eV": 2.87, "neighbours_at_the_top_Å": "H 1.51, C 2.11, O 2.19, O 2.31", "next_site_eV": 1.38, "neighbours_there_Å": "H 1.52, C 1.93", "guest_moves_Å": 1.6, "film's_largest_move_Å": 2.3, "lesser_sites_passed": 1}, {"top_eV": 2.09, "top_is": "the highest point of a pull or a band, as no saddle converged", "neighbours_at_the_top_Å": "H 1.51, C 1.96, O 2.45", "next_site_eV": 1.35, "neighbours_there_Å": "H 1.52, C 1.93", "guest_moves_Å": 2.7, "film's_largest_move_Å": 5.2}, {"top_eV": 2.46, "top_is": "the highest point of a pull or a band, as no saddle converged", "neighbours_at_the_top_Å": "H 1.49, C 2.01", "next_site_eV": 1.52, "neighbours_there_Å": "H 1.50, C 1.92", "guest_moves_Å": 6.1, "film's_largest_move_Å": 5.6, "lesser_sites_passed": 2}], "film's_bonds_changed_at_the_end": {"broken": {"Si–C": 1}, "made": {"Si–C": 1}}, "lasting_change_in_the_film_eV": 1.25}}, "cell 2": {"search": "141 pulls and 8 bands met 33 sites and 15 converged saddles, in 4,235 force calls, of which the last 3,583 gained little or nothing.", "barrier_eV": {"r²SCAN": 0.31, "r²SCAN+rVV10": 0.33, "PBEsol": 0.23, "HSE06": 0.29, "DD-PBE0": 0.34}, "r²SCAN": {"lowest_site": {"film's_bonds_changed": "none", "neighbours_Å": "none (the nearest is O at 3.23)", "guest's_Bader_charge_e": 0.09, "cell's_moment_μB": 0, "highest_filled_level": {"over_the_film's_valence_edge_eV": 2.33, "share_on_the_guest": 0.79}, "film's_strain_energy_eV": 0.01, "atoms_within_3.6_Å_of_the_guest_xyz": "O -0.03 -0.04 3.23; H 0.93 2.89 1.12; O -2.75 1.74 0.43; H -2.21 -1.94 -1.56; O -0.65 0.19 -3.29; O 2.98 -1.30 0.88; H -0.66 -2.55 -2.10; O 1.69 1.28 -2.80"}, "highest_top": {"distance_from_the_lowest_site_Å": 12.1, "film's_bonds_changed_since_then": "none", "neighbours_Å": "none (the nearest is H at 2.74)", "guest's_Bader_charge_e": 0.07, "cell's_moment_μB": 0, "highest_filled_level": {"over_the_film's_valence_edge_eV": 2.08, "share_on_the_guest": 0.73}, "film's_strain_energy_eV": 0.2, "atoms_within_3.6_Å_of_the_guest_xyz": "H -1.05 1.72 1.85; H 0.22 -2.54 -1.08; H 0.25 0.88 2.70; H 1.80 -1.83 -1.38; O -1.01 2.26 -1.61; C 1.08 -2.56 -1.75; C -0.55 1.61 2.81; H -0.97 -0.98 3.20; H 1.97 -1.26 2.63; O 0.66 3.54 -0.08"}, "hops": [{"top_eV": 0.27, "neighbours_at_the_top_Å": "none (the nearest is H at 2.67)", "next_site_eV": 0.03, "neighbours_there_Å": "none (the nearest is H at 2.74)", "guest_moves_Å": 9.9, "film's_largest_move_Å": 0.3, "lesser_sites_passed": 3}, {"top_eV": 0.08, "neighbours_at_the_top_Å": "none (the nearest is H at 2.74)", "next_site_eV": 0.03, "neighbours_there_Å": "none (the nearest is H at 2.74)", "guest_moves_Å": 0.0, "film's_largest_move_Å": 1.8}, {"top_eV": 0.08, "neighbours_at_the_top_Å": "none (the nearest is H at 2.74)", "next_site_eV": 0.03, "neighbours_there_Å": "none (the nearest is H at 2.75)", "guest_moves_Å": 0.0, "film's_largest_move_Å": 1.8}, {"top_eV": 0.31, "neighbours_at_the_top_Å": "none (the nearest is H at 2.74)", "next_site_eV": 0.21, "neighbours_there_Å": "none (the nearest is H at 2.62)", "guest_moves_Å": 4.0, "film's_largest_move_Å": 1.0}], "film's_bonds_changed_at_the_end": "none", "lasting_change_in_the_film_eV": 0.0}}, "cell 3": {"search": "146 pulls and 5 bands met 56 sites and 14 converged saddles, in 5,796 force calls, of which the last 3,591 gained little or nothing.", "barrier_eV": {"r²SCAN": 0.47, "r²SCAN+rVV10": 0.45, "PBEsol": 0.36, "HSE06": 0.56, "DD-PBE0": 0.57}, "r²SCAN": {"lowest_site": {"film's_bonds_changed": "none", "neighbours_Å": "none (the nearest is H at 3.00)", "guest's_Bader_charge_e": 0.07, "cell's_moment_μB": 0, "highest_filled_level": {"over_the_film's_valence_edge_eV": 1.57, "share_on_the_guest": 0.76}, "film's_strain_energy_eV": 0.01, "atoms_within_3.6_Å_of_the_guest_xyz": "H 1.85 -2.34 0.33; H -3.00 -0.54 0.18; H 1.82 2.36 1.16; H 0.77 -2.65 -1.85; H 0.27 2.71 1.92; O 0.05 3.14 -1.12; H 3.29 0.45 -0.71; H -1.05 -3.29 -0.08; H -2.79 -1.10 1.84; O -0.97 -0.59 -3.33; H 1.84 -1.51 -2.67; H 0.39 -1.85 3.04"}, "highest_top": {"distance_from_the_lowest_site_Å": 3.5, "film's_bonds_changed_since_then": "none", "neighbours_Å": "none (the nearest is H at 2.54)", "guest's_Bader_charge_e": 0.09, "cell's_moment_μB": 0, "highest_filled_level": {"over_the_film's_valence_edge_eV": 1.92, "share_on_the_guest": 0.67}, "film's_strain_energy_eV": 0.22, "atoms_within_3.6_Å_of_the_guest_xyz": "H -1.91 1.61 -0.46; H 0.96 -2.18 -1.19; H -2.37 -0.86 0.95; H 0.29 -1.23 -2.52; H 2.23 1.57 1.14; O -0.23 1.44 2.76; H 2.80 -0.07 1.44; C 0.94 -2.08 -2.27; C 2.50 0.86 1.92; Si 1.12 0.60 3.12; H -1.86 1.76 -2.22; C -2.50 1.87 -1.35; O 0.72 -0.99 3.25; H 1.60 -2.96 1.23"}, "hops": [{"top_eV": 0.47, "neighbours_at_the_top_Å": "none (the nearest is H at 2.54)", "next_site_eV": 0.23, "neighbours_there_Å": "none (the nearest is H at 2.70)", "guest_moves_Å": 6.8, "film's_largest_move_Å": 1.9, "lesser_sites_passed": 1}, {"top_eV": 0.46, "neighbours_at_the_top_Å": "none (the nearest is H at 2.38)", "next_site_eV": 0.09, "neighbours_there_Å": "none (the nearest is H at 2.84)", "guest_moves_Å": 4.2, "film's_largest_move_Å": 2.7}, {"top_eV": 0.27, "neighbours_at_the_top_Å": "none (the nearest is H at 2.76)", "next_site_eV": 0.05, "neighbours_there_Å": "none (the nearest is H at 3.13)", "guest_moves_Å": 4.3, "film's_largest_move_Å": 0.3}], "film's_bonds_changed_at_the_end": "none", "lasting_change_in_the_film_eV": 0.06}}, "cell 4": {"search": "155 pulls and 10 bands met 45 sites and 7 converged saddles, in 5,644 force calls, of which the last 3,599 gained little or nothing.", "barrier_eV": {"r²SCAN": 0.31, "r²SCAN+rVV10": 0.26, "PBEsol": 0.22, "HSE06": 0.44, "DD-PBE0": 0.45}, "r²SCAN": {"lowest_site": {"film's_bonds_changed": "none", "neighbours_Å": "none (the nearest is H at 3.26)", "guest's_Bader_charge_e": 0.05, "cell's_moment_μB": 0, "highest_filled_level": {"over_the_film's_valence_edge_eV": 1.25, "share_on_the_guest": 0.81}, "film's_strain_energy_eV": 0.0, "atoms_within_3.6_Å_of_the_guest_xyz": "H 3.16 0.33 0.74; H -0.78 -2.99 1.08; H -3.04 1.09 -0.74; H 0.27 1.39 3.10; H 0.22 -0.77 -3.33; H 2.95 0.43 -1.91; H -3.19 -0.32 1.52; H -1.53 -0.52 -3.19"}, "highest_top": {"distance_from_the_lowest_site_Å": 4.9, "film's_bonds_changed_since_then": "none", "neighbours_Å": "none (the nearest is H at 2.60)", "guest's_Bader_charge_e": 0.08, "cell's_moment_μB": 0, "highest_filled_level": {"over_the_film's_valence_edge_eV": 2.07, "share_on_the_guest": 0.7}, "film's_strain_energy_eV": 0.1, "atoms_within_3.6_Å_of_the_guest_xyz": "H 1.48 -2.07 -0.52; H -1.79 -0.30 -1.92; H -0.11 2.16 1.96; H 2.38 1.11 1.34; H -1.62 1.43 -2.14; H 2.40 -0.58 1.80; H -1.23 2.76 0.74; H 1.44 0.55 2.74; O -3.14 0.57 0.52; C -2.34 0.61 -2.17; C 2.38 0.43 2.20; O -2.21 -1.03 2.40; C -0.85 2.93 1.74; H -2.41 -2.55 0.29; C 1.66 -2.88 -1.23"}, "hops": [{"top_eV": 0.31, "top_is": "a site with next to no barrier beside it", "neighbours_at_the_top_Å": "none (the nearest is H at 2.60)", "next_site_eV": 0.16, "neighbours_there_Å": "none (the nearest is H at 2.82)", "guest_moves_Å": 6.8, "film's_largest_move_Å": 1.7, "lesser_sites_passed": 2}, {"top_eV": 0.2, "top_is": "a site with next to no barrier beside it", "neighbours_at_the_top_Å": "none (the nearest is H at 2.57)", "next_site_eV": -0.01, "neighbours_there_Å": "none (the nearest is H at 3.22)", "guest_moves_Å": 7.3, "film's_largest_move_Å": 0.6, "lesser_sites_passed": 1}], "film's_bonds_changed_at_the_end": "none", "lasting_change_in_the_film_eV": 0.0}}}, "doubts": ["Some of these results are doubtful; see the notes after them."], "notes_on_the_results": {"doubts": ["In cell 1 the guest leaves the film damaged, so a lower way probably exists, which may be a collective one."]}, "run_times": ["further relaxations at one charge, in r²SCAN at the searches' cutoff, in our DFT code, 4 runs (145 atoms): 688 to 1,102 s each on 8 vCPUs (AMD EPYC, Intel Xeon).", "a stretch of the search for hops, in r²SCAN at the searches' cutoff, in our DFT code, 12 runs (145 atoms): 831 to 7,449 s each on 8 vCPUs (AMD EPYC).", "searches for saddles and their ends with a learned potential, and not DFT, 2 runs (145 atoms): 245 to 270 s each on one shared H100.", "saddles from proposed paths, in r²SCAN at the searches' cutoff, in our DFT code (145 atoms): 1,251 s on 8 vCPUs (AMD EPYC).", "a stretch of the search for hops, in r²SCAN at the searches' cutoff, in our DFT code (145 atoms): 3,604 s on one H100.", "single points in r²SCAN, with the search for lower states, in our DFT code, 12 runs (144 to 145 atoms): 55 to 1,424 s each on 8 vCPUs (AMD EPYC, Intel Xeon).", "single points in r²SCAN, then r²SCAN+rVV10, then PBEsol, with the search for lower states, in our DFT code, 11 runs (145 atoms): 70 to 218 s each on 8 vCPUs (AMD EPYC, Intel Xeon).", "single points in HSE06, then DD-PBE0, with the search for lower states, in our DFT code, 10 runs (145 atoms): 14 to 29 s each on one H200.", "single points in HSE06, then DD-PBE0, with the search for lower states, in our DFT code (145 atoms): 27 s on one H100.", "relaxations of the film with the guest taken out, in r²SCAN at the searches' cutoff, in our DFT code, 4 runs (144 atoms): 69 to 1,881 s each on 4 vCPUs (AMD EPYC, Intel Xeon)."]}